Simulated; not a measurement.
{"formula": "SrPd5Ag7", "space_group": "Imm2", "property": "optical response and colour of a metal", "method": {"name": "r²SCAN", "program": "dft", "known_error": "In our tests on 21 metals, its reflectance near 633 nm missed the measured one by 4 percentage points in the median, but by 19 to 28 in copper, TiN and AuAl₂, and in an earlier test by 38 in VN."}, "notes": ["The spectrum is that of independent particles, without local fields or spin–orbit coupling. The free electrons' damping isn't calculated, but taken as 0.1 eV. The transitions between bands are smeared by 0.1 eV, and their lifetimes, which would smooth peaks and dips, are left out.", "A reflectance is a flat surface's at normal incidence, and the colour is that of its mirror reflection in daylight. They and ε are means over polarisations. The film is free-standing and has that mean ε, and the sunlight is AM1.5G. The sphere is far smaller than the wavelength, and a value for a range is a mean over photon energy.", "r²SCAN puts the filled d bands of Ag too high, so any transitions from them begin too low, in a true metal by some tenths of an eV.", "The lowest plasmon is taken as the first energy at which ε₁ rises through zero with an ε₂ under 2, or under 5 if that zero is sharp. The strongest peak of energy loss can lie far higher."], "structure": {"cell": {"a": 5.406, "b": 9.332, "c": 9.316}, "sites": [["Sr", "2a", 0, 0, 0], ["Pd", "2b", 0, 0.5, 0.2837], ["Pd", "8e", 0.2497, 0.2488, 0.7584], ["Ag", "2a", 0, 0, 0.3546], ["Ag", "2a", 0, 0, 0.6564], ["Ag", "2b", 0, 0.5, 0.7317], ["Ag", "4d", 0, 0.2817, 0.5076], ["Ag", "4d", 0, 0.3515, 0.0102]], "relaxed_in": "r²SCAN", "starting_structure": "a calculated one from the Alexandria database"}, "values": {"unscreened_plasma_energy_of_free_electrons_eV": 4.33, "least_unscreened_plasma_energy_over_polarisations_eV": 4.05, "polarisation_of_plasmon_and_onset": "along a", "lowest_plasmon_eV": 7.52, "interband_onset_eV": null, "reflectance_percent": {"450 nm": 49, "550 nm": 54, "633 nm": 58, "650 nm": 58}, "permittivity_at_633_nm": {"ε1": -5.7, "ε2": 13}, "interband_ε2": {"0.5 eV": 86, "0.75 eV": 55, "1 eV": 32, "1.25 eV": 20, "1.5 eV": 15, "2 eV": 13, "3 eV": 9.5, "5 eV": 4.1}, "plasmonic_quality_−ε1/ε2_at_633_nm": 0.44, "colour_CIELAB": {"L*": 78, "a*": 1, "b*": 4, "C*": 5}, "sunlight_absorbed_by_an_opaque_piece_percent": 36, "daylight_through_a_10_nm_film_percent": 34, "width_of_hyperbolic_range_eV": 0.0, "absorption_of_a_small_sphere_in_water_um2_per_um3": {"400 to 700 nm": 24, "700 to 1350 nm": 5.9}, "mean_interband_ε2_from_800_to_2500_nm": 37}, "ground_state": {"method": "r²SCAN", "program": "dft", "energy_above_hull_meV_per_atom": 23, "magnetic_order": "none"}, "notes_on_the_results": {"notes": ["The free electrons' plasma energy is 4.33 eV (4.6 along a, 4.3 along b and 4.0 along c). The plasmon is given for light polarised along a, where the crystal conducts best. That polarisation's ε₁ first rises through zero at 7.20 eV, but with an ε₂ of 2.1 that is too damped to count as a plasmon. With such a loss a zero counts only if its width is under a fifth of its energy, and this one's width is more than that energy. The lowest zero that is sharp, or has little loss, is the plasmon at 7.52 eV. By axis, the lowest plasmons are: 7.52 eV (a zero at 7.20 eV is too damped) along a, none under 8 eV (a zero at 6.89 eV is too damped) along b and 7.27 eV along c.", "For light polarised along a, the ε₂ of the transitions between bands is already over 1 at 0.3 eV, the lowest energy that is looked at, so no onset is given. A clear window, in which it stays under 1 just above the plasmon, is looked for only where the plasmon lies under 5 eV.", "The absorption of a small sphere of it in water has no strong, clear peak between 0.5 and 5 eV, but rises to 109 μm² per μm³ by 5 eV. The sphere's plasmon needs ε₁ near −3.5 and a small ε₂.", "From 6.90 eV to 7.52 eV, ε₁ is negative for one polarisation and positive for another. But to count as hyperbolic it has to be larger in size than ε₂ in both, and no such range is 0.05 eV wide. Within that stretch it comes nearest at 7.22 eV, where ε is 0.00 + 2.1i along a, 0.05 + 2.0i along b and −0.04 + 2.0i along c."]}, "run_times": {"this_property": ["r²SCAN single point with independent-particle optics (13 atoms, 256 k-points, 128-point k-mesh for the optics, 217 bands, k·p interpolation between the k-points): 4.8 min on 4 vCPUs (AMD EPYC)."]}}